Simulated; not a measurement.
{"formula": "BaF2", "space_group": "Fm-3m", "property": "point defect", "of": {"defect": "interstitial Ba"}, "method": {"name": "HSE06 supercell at one k-point, with the atoms held where r²SCAN left them after a search in PBEsol, and corrected for its size", "program": "VASP 6.6.1, with our DFT code for the band gap and the permittivities, and pydefect 0.10.1 for the correction", "known_error": "This sort of defect wasn't checked systematically, but donors' levels deeper than 0.1 eV were 0.3 eV from measured ones on average, and anion vacancies' 0.5 eV."}, "notes": ["Charges from +2 to −4 were calculated, in a supercell of 48 atoms whose images lie 10.7 Å apart. There, at one mean-value k-point, away from Γ, VASP relaxed eleven defect structures with PBEsol, and then, with r²SCAN, the best at each charge that the defect held. A relaxation stops, often at its first step in the second functional, once it is predicted to gain under 4 meV more in the first or 8 meV in the second, and that gain is counted. One that runs out of steps may have up to 50 meV left. The size correction (after Kumagai and Oba) uses a static permittivity of 7.7.", "VASP then ran HSE06 on six of the defect's structures and on the perfect cell, with the atoms held. Those are the states that were stable in r²SCAN or might become so, and the hybrid hasn't tested any other charge. The valence-band top is the perfect cell's highest level, moved by r²SCAN's step from its k-point to the true top, and the gap of 8.8 eV is HSE06's by our DFT code.", "Each charge's spin was chosen at a k-point that splits degenerate levels, and in PBEsol unless another came close there, so a higher one may be the true one. Only the nearest neighbours are listed, so longer bonds may be left out.", "The remaining notes are on the crystal's structure and ground state.", "The gap of a halide in r²SCAN is typically 25 to 35% too narrow, by our tests."], "caution": "Some of these results are doubtful; see the notes after them.", "structure": {"cell": {"a": 6.194}, "sites": [["Ba", "4a", 0, 0, 0], ["F", "8c", 0.25, 0.25, 0.25]], "relaxed_in": "r²SCAN", "starting_structure": "a measured one from the Crystallography Open Database"}, "values": {"host_band_gap_eV": 8.77, "stable_charges": [2, 1, 0], "further_charges_may_be_stable": true, "transition_levels": [{"charges": "+2/+1", "above_valence_band_eV": 7.18, "below_conduction_band_eV": 1.59}, {"charges": "+1/0", "above_valence_band_eV": 7.68, "below_conduction_band_eV": 1.09}]}, "ground_state": {"method": "r²SCAN", "program": "our DFT code", "energy_above_hull_meV_per_atom": 0, "magnetic_order": "none"}, "notes_on_the_results": {"notes": ["The study in r²SCAN has these doubts. A charge more negative than 0 would be unusual for this defect, and isn't counted. Whether a charge more negative than 0 is stable isn't known, since that turns on an energy that this method can't give. The hybrid ran only on its structures, so a level beside a charge of −1 isn't settled here either.", "As the Fermi level rises through the gap, the defect's charge seems to go from +2 to +1, then 0, then −1. (+2/+1) lies 7.18 eV above the valence-band top and 1.59 eV below the conduction-band bottom. (+1/0) lies 7.68 eV above the valence-band top and 1.09 eV below the conduction-band bottom. (0/−1) isn't settled, and came out 8.46 eV above the valence-band top and 0.30 eV below the conduction-band bottom.", "Counting from the valence-band top, the study from r²SCAN's energies, in the same gap, has (+2/+1) at 7.04 eV; (+1/0) at 7.57 eV; (0/−1) at 8.38 eV; (−1/−2) at 8.74 eV. Not all of that study's levels are settled.", "At a charge of +2, it has 8 F at 2.61 Å. At a charge of +1, with one unpaired electron and 63% of the atoms' spin on three Ba, it has 8 F at 2.63 Å. At a charge of 0, with two unpaired electrons and 63% of the atoms' spin on five Ba, it has 8 F at 2.65 Å. At a charge of −1, with one unpaired electron and 60% of the atoms' spin on three Ba, it has 8 F at 2.67 Å.", "At a charge of −1 the defect has more electrons than its kind usually holds. The extra electrons may be trapped on the host's atoms beside it, and no run shows whether they would be lower if trapped far away.", "In r²SCAN another spin lay about as low at a charge of −1 and −2. The hybrid wasn't run with that spin, so such a charge may be more stable than it seems here.", "HSE06 often makes so wide a gap too narrow, by a few tenths of an eV or, in the widest, by over 2 eV, so levels may lie further from one edge or both than is given, and one just inside the true gap may be missed."]}, "run_times": {"this_property": ["Our DFT code, r²SCAN single point (3 atoms, 6×6×6 k-mesh): 4 s on 4 vCPUs (AMD EPYC).", "Our DFT code, HSE06 single point with band energies (3 atoms, 5×5×5 k-mesh, bands at 2 k-points): 8 s on 16 vCPUs (AMD EPYC).", "Our DFT code, r²SCAN single point with band energies (3 atoms, 7×7×7 k-mesh, bands at 4 k-points): 4 s on 4 vCPUs (AMD EPYC).", "Our DFT code, r²SCAN DFPT Γ-point phonons, permittivity and Born charges with their ground state (3 atoms, 6×6×6 k-mesh, further k-points of its own for the field's response): 9 s on 4 vCPUs (AMD EPYC).", "pydefect, finite-size charge corrections, 22 runs: 2 to 3 s each on 4 vCPUs, summing to 50 s.", "Its runs, timed or not, include those on the perfect crystal, and the semilocal search for the defect's structures."]}}